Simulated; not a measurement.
{"what": "Modifying a surface, as before an etch: added HCl, on hydroxylated monoclinic HfO₂(-111), with 2.3 terminal OH and 2.3 bridging OH per nm²", "coverage": "2 HCl molecules in the cell, which is 1.5 per nm², or 2/3 for each (1×1) cell of the unreconstructed face", "series": "The coverage changes, through 1, 2, 4, 6 and 8 in the cell.", "method": "Plane-wave PAW DFT in our DFT code, with a smooth cutoff centred on 570 eV, a Γ-centred 2×2 mesh, a dipole correction, and Gaussian smearing of 0.02 eV, extrapolated to zero. Slabs and gases were relaxed in r²SCAN+rVV10. RPBE, rev-vdW-DF2 and HSE06 are single points on the r²SCAN+rVV10 structures and lattice, and of those only rev-vdW-DF2 has dispersion. The cell keeps the untreated lattice, so a modified layer can be strained. Energies have no zero-point, thermal or spin–orbit terms, and none is a barrier. Each slab's energy had a search for lower electronic states, spin-polarised ones included (a lighter one in HSE06). Each gas is the lowest of a few shapes, in each functional's own lowest spin, which needn't be the measured ground state.", "starting_surface": "Hf₃₆H₁₂O₇₈, over 131.0 Å². The slab was cut from the bulk crystal, with 3 trilayers, of which the lowest is held. Water was split on it, at places that were sought with the learned potential PET-MAD and ranked in r²SCAN+rVV10. Its back has the same ending, which is held too. A terminal OH can lean over to bridge two Hf at almost no change of energy, so an adsorbate can move it. On the like face of ZrO₂ every OH is bridging.", "search": "Basin hopping with short anneals, on the learned potentials PET-MAD-XS and PET-MAD-S (1.6), which have no spin, tried 4,139 structures, with the added atoms on the surface, in its bonds and beneath it. The lowest structures on like materials and with other added elements were also tried here, first on a learned potential. The surface's own atoms could move, but none was added or lost. A structure didn't count if a molecule had come off (but for a hydride that hydrogen bonds hold), if two like added atoms had bonded, if one lay among the held atoms, or if it stood over 6 Å above the starting top. DFT calculated 16 of them and relaxed 14, with PET-MAD-S choosing the optimiser's steps. The lowest in this cell needn't be the real surface's form, nor one that it can reach.", "known_errors": "This surface's values haven't been checked against measurements. On elemental metals, r²SCAN+rVV10 overbound 14 measured adatoms by a mean 12% of their bonds (0.41 eV), and RPBE erred by 5%. Against nine measured enthalpies of reactions among main-group gases, the bare electronic energies were off by a mean 2% (0.16 eV) in r²SCAN+rVV10, 8% in RPBE, 5% in rev-vdW-DF2 and 2% in HSE06. Against four of tungsten's fluorides, which also lack spin–orbit coupling, r²SCAN+rVV10 overbound by a mean 7% (0.9 eV). Removal energies haven't been checked against measurements, and aren't etch rates. They can jump by several eV between coverages, with how well the hole heals. Of about 1,600 whose remaining atoms another calculation also reached, a fifth were over 10% lower with the rest in its lowest known form. RPBE's removal energies can be far below the others'. In one test each on Si, TiN and HfO₂, relaxing the slabs in RPBE at its own volume raised them by 1, 5 and 19% (up to 0.65 eV), which closed under a fifth of that difference. A second search, twice as hard and from another seed, ended over 0.05 eV a cell above or below the first in 3 of 78 plain overlayers, and in 33 of 76 rebuilt layers. Those 33 differed by a median 3% of the mean reaction energy (0.04 eV), and four by over 10%. On the same structures and one k-point, VASP differed from our DFT code by a mean 0.7% in both 173 reaction energies (0.01 eV) and 100 removal energies (0.03 eV).", "lowest_structure_in_r²SCAN+rVV10": "The added atoms lie on the surface, and break none of its back bonds. Still whole: 0 of the 2 HCl. Formed, and still on the surface: 2 H₂O (2 bonded to an atom of the surface).", "reaction_energies_eV (negative is downhill)": [{"reaction": "HCl(g) → HCl(surface, split or whole)", "mean_from_the_starting_surface": {"r²SCAN+rVV10": -1.9, "RPBE": -1.2, "rev-vdW-DF2": -1.68, "HSE06": -1.63}, "methods_on_its_sign": "they agree", "mean_from_1_to_2_in_the_cell": {"r²SCAN+rVV10": -1.87, "RPBE": -1.13, "rev-vdW-DF2": -1.64, "HSE06": -1.58}}], "taking_off_an_atom": {"about": "The energy to take one atom of the surface into the gas, alone or with ligands from within 5 Å. PET-MAD-S ranked up to 12 unlike atoms that have enough within that reach, mostly with only their own and the nearest others, and DFT relaxed what the easiest of those left behind. That had no further search, so each value is an upper bound on its reaction's energy in this cell. A lone atom was taken from a modified site. Bonds and moves are net changes, since a like atom can drop into the hole. Only these products were tried.", "from_this_surface": [{"leaves_as": "H₂O(g)", "its_unpaired_electrons_in_r²SCAN+rVV10": 0, "energy_eV": {"r²SCAN+rVV10": 1.4, "RPBE": 0.73, "rev-vdW-DF2": 1.23, "HSE06": 1.11}, "methods_on_the_sign": "they agree", "bonds_cut": {"Hf–O": 1}, "its_ligands": "It had 2 of its 2 ligands already.", "atoms_tried": 12, "largest_move_of_the_rest_Å": 0.25}]}, "the_modified_layer": {"about": "All in r²SCAN+rVV10, as means over each group. For the surface's own atoms, two numbers are the values before and after the modification. Bonds are judged by distance. A back bond joins two of the starting surface's atoms, other than H and terminal groups, and counts as broken once it's 25% longer or another atom has gone into it. ICOHP (more negative for a stronger covalent bond, and not a bond energy) and the bond order ICOBI come from our DFT code's own, still provisional projection, and compare only between bonds of the same elements. Bader's charges are left out where their basins are in doubt. Löwdin's depend on the projection, and show only trends.", "added_atoms": [{"atoms": "2 Cl, bonded to 1 Hf", "height_over_those_Å": 2.49, "Bader_charge_e": -0.73, "Löwdin_charge_e": -0.46, "Cl–Hf": {"length_Å": 2.541, "ICOHP_eV": -3.91, "ICOBI": 0.61}}, {"atoms": "2 H, bonded to 1 O", "height_over_those_Å": 0.19, "Bader_charge_e": 0.64, "Löwdin_charge_e": 0.41, "H–O": {"length_Å": 0.997, "range_Å": [0.97, 1.02], "ICOHP_eV": -8.66, "ICOBI": 0.7}}], "lowest_and_highest_added_atom_over_the_starting_top_Å": [-0.18, 0.43], "mean_distance_to_the_nearest_like_added_atom_Å": {"Cl": 5.65, "H": 5.62}, "the_surface's_atoms": [{"atoms": "2 Hf, bonded to 1 Cl of the added atoms", "rise_Å": 0.08, "Bader_charge_e": [2.72, 2.71], "change_of_Löwdin_charge_e": -0.07, "back_bonds_an_atom": {"before": 6.0, "kept": 6.0}, "kept_back_bonds": {"to": "O", "length_Å": [2.144, 2.149], "ICOHP_eV": [-4.5, -4.36], "ICOBI": [0.544, 0.524]}}, {"atoms": "2 O, bonded to 1 H of the added atoms", "rise_Å": 0.41, "Bader_charge_e": [-1.25, -1.24], "change_of_Löwdin_charge_e": 0.1}], "broken_back_bonds_in_the_cell": 0}, "levels_eV": {"about": "The edges are the highest filled and lowest empty levels on the mesh, from the vacuum over the top face. The whole slab's are often states of its untreated back. They are a thin slab's, which may be surface states, and aren't the bulk's ionisation energy or electron affinity.", "edges": {"r²SCAN+rVV10": {"before": {"whole_slab": [-7.01, -2.14]}, "after": {"whole_slab": [-7.17, -2.47]}}, "HSE06": {"before": {"whole_slab": [-7.74, -1.76]}, "after": {"whole_slab": [-7.81, -2.09]}}}, "rise_of_the_vacuum_level_over_the_held_atoms'_potential": {"r²SCAN+rVV10": 0.34, "RPBE": 0.35, "rev-vdW-DF2": 0.31, "HSE06": 0.35}}, "other_structures": {"others_that_r²SCAN+rVV10_relaxed_to_within_0.01_to_0.2_eV_a_cell": 4, "some_with_other_sites_or_bonds (which needn't be the next lowest)": [{"r²SCAN+rVV10_energy_above_this_one_eV_a_cell": 0.2, "added_atoms": "2 Cl bonded to 1 Hf; 2 H bonded to 1 O. Broken bonds of the surface's own: 1."}]}, "structure": {"about": "Relaxed in r²SCAN+rVV10, in Cartesian Å, and without its 81 deepest atoms.", "cell": [[11.87, 0.0, 0.0], [-4.945, 11.033, 0.0], [0.0, 0.0, 31.0]], "added": ["Cl -1.14 10.94 13.71", "H 4.19 2.40 13.57", "Cl 1.82 5.17 13.26", "H 6.66 10.04 13.10"], "others": ["H 3.82 3.92 13.52", "H -3.14 9.36 13.33", "H 11.02 0.47 13.27", "O 4.48 3.27 13.23", "O 5.80 10.59 13.06", "H 1.18 9.73 13.01", "O -3.91 9.18 12.78", "H 0.84 3.20 12.66", "H 7.17 7.04 12.60", "O 0.33 2.57 12.12", "O 6.67 6.38 12.10", "O 1.17 9.95 12.07", "O -2.36 5.35 11.57", "O 3.90 8.96 11.55", "O 9.45 1.67 11.50", "O 3.23 1.68 11.42", "O 4.05 5.29 11.33", "O -1.56 8.86 11.33", "Hf -0.63 10.85 11.24", "O 5.70 1.43 11.12", "Hf -1.29 3.49 11.06", "Hf 5.00 7.18 11.03", "Hf 4.50 3.25 10.95", "O 6.55 3.80 10.94", "O 0.90 7.43 10.93", "Hf 5.12 10.56 10.92", "O 0.01 5.06 10.86", "Hf -1.12 6.89 10.82", "O 6.27 8.77 10.81", "O 0.20 0.13 10.76", "Hf 2.00 5.63 10.76", "Hf -3.60 9.31 10.75", "Hf 7.58 1.98 10.60", "Hf 2.12 9.03 10.48", "Hf 7.75 5.39 10.48", "Hf 1.46 1.68 10.45", "O 2.40 3.69 10.11", "O 3.10 11.02 10.10", "O -3.21 7.34 10.08", "O -2.37 10.86 9.93", "O 3.20 7.21 9.88", "O 8.84 3.58 9.86", "O 0.42 10.01 9.63", "O -0.31 2.61 9.57", "O 6.01 6.27 9.56"]}, "beyond_DFT": {"method": "The RPA is exact exchange and the random-phase approximation's correlation on PBEsol's orbitals, in our DFT code, as single points without spin on the r²SCAN+rVV10 structures, and rSE adds renormalised single excitations. The slabs have one shifted k-point, or 2×2 where that needed a large correction, and 10 Å or more of vacuum, and the response a cutoff of 200 eV, with our DFT code's own corrections for the mesh and that cutoff. A 2×2 mesh moved three such energies by at most 2%, and six with large corrections by 1 to 22% (about 0.02 eV at most). 400 eV moved three on Si(100) by about 1%. These values haven't been checked against measurements.", "k_mesh": "1×1", "reaction": "HCl(g) → HCl(surface, split or whole)", "mean_from_the_starting_surface_eV": {"RPA": -1.73, "RPA+rSE": -1.76}, "doubts": ["rSE may overbind on a metal with an empty d shell: against 13 measured adsorptions on TiO₂ it did so by a mean 29% (0.23 eV), where the plain RPA erred by 8%."]}, "run_times": ["r²SCAN+rVV10 relaxation of the starting surface in our DFT code, with other functionals' single points (126 atoms): 916 s on 16 vCPUs (AMD EPYC).", "r²SCAN+rVV10 relaxations of a gas in our DFT code, with other functionals' single points, 2 runs (2 to 3 atoms): 291 to 800 s each on 8 vCPUs (AMD EPYC).", "relaxations with the treatment undone, on the learned potential PET-MAD-S (1.6): 48 s on 16 vCPUs (AMD EPYC 9755).", "HSE06 single points in our DFT code, from r²SCAN+rVV10's states (126 atoms): 82 s on one H100.", "basin hopping on the learned potentials PET-MAD-XS and PET-MAD-S (1.6), 2 runs (130 atoms): 2,115 to 2,323 s each on 16 vCPUs (AMD EPYC).", "r²SCAN+rVV10 relaxations of a coverage's candidates in our DFT code, with other functionals' single points (130 atoms): 6,464 s on 16 vCPUs (AMD EPYC).", "relaxations with a learned potential, and not DFT, 2 runs (130 atoms): 2 s each on one shared H100.", "r²SCAN+rVV10 relaxations of the surfaces that products leave behind, in our DFT code, with other functionals' single points (127 atoms): 2,038 s on 16 vCPUs (AMD EPYC).", "HSE06 single points in our DFT code, from r²SCAN+rVV10's states (127 atoms): 115 s on one H200.", "the RPA on PBEsol's orbitals, in our DFT code, 2 runs (126 to 130 atoms): 64 to 65 s each on one H200.", "the RPA on PBEsol's orbitals, in our DFT code (2 atoms): 12 s on one H100."]}